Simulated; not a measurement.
{"material": "amorphous SiO₂/largely crystalline HfO₂ with an oxide layer of 75% Lu and 25% Nb", "family": "dipole layers between amorphous silica and largely crystalline hafnia", "design": {"dopant": "Lu", "codopant": "Nb", "share": 25}, "added_cations_1e14_per_cm2": {"Lu": 5.44, "Nb": 1.81}, "method": "Learned potentials made this structure. NEP89 quenched the two films, and PET-MAD relaxed them, and then, with every mass set to 25 u, melted the middle of the stack at 5000 K, held it at 3200 K for 4.5 ps, cooled it to 1400 K in 9 ps and then to 100 K, and relaxed it. r²SCAN at 500 eV (PAW, Γ point, dipole correction) then relaxed it for up to 12 steps, towards 0.12 eV/Å. Atoms tagged 0 stayed where the potentials put them, and those tagged 2 moved as one body. The undoped stacks' and crystalline oxides' values were calculated beforehand in the DFT code, with the same PAW files. A threshold shift is the vacuum step of a blank, which is the same stack with a layer of HfO₂, less this stack's.", "check_against_measurements": "This method missed its check: for six elements, differences between mean shifts were 0.32 V off, where 0.25 was allowed and predicting no change gives 0.44. That supports a large change's direction, and not its size. The other quantities are unchecked. No measured shift was compared for Lu. No measured shift was compared for Nb.", "limits": "There is no silicon channel, gate metal or fixed charge, and the layer was put at the interface by hand. The potentials have no explicit long-range electrostatics. PET-MAD's energies favour large dipoles more than r²SCAN's do, so it probably exaggerates differences between layers. The slab's free faces can set its gap. The melt's height is fixed by an assumed volume for each oxide, which the added thickness mostly repeats.", "note": "This is one small glass. Its step scatters from glass to glass by 0.6 to 1.2 V, depending on the layer, so only the mean of many is a prediction. A state's shares are as the DFT code divides it among the atoms, and another division would give other shares.", "zero_of_the_shifts": "The blank only adds HfO₂ to HfO₂, which should shift nothing, yet its vacuum step lies 0.26 ± 0.05 V from that of the stack with no layer, for an unknown cause. So the zero of these shifts is unsure by about that much, and those from the blank were mostly more negative than the measured ones. This layer's mean shift is negative from the blank and positive from the stack with no layer, so the calculation doesn't show which way it moves a threshold.", "threshold_shift_of_all_cells_V": {"mean": -0.088, "standard_error": 0.078, "cells": 126, "mean_from_the_stack_with_no_layer": 0.186}, "r2SCAN": {"vacuum_step_hafnia_less_silica_eV": -1.6, "slab_gap_eV": 3.132, "highest_filled_state_shares": {"O": 0.93, "Si": 0.02, "Hf": 0.0, "Lu": 0.05, "Nb": 0.0}, "lowest_empty_state_shares": {"O": 0.31, "Si": 0.0, "Hf": 0.06, "Lu": 0.0, "Nb": 0.63}, "threshold_shift_V": -0.191, "largest_force_left_eV_per_angstrom": 0.059, "dopants": {"Lu": {"effective_coordination_number": 5.07, "oxygen_bond_angstrom": 2.206, "share_of_its_oxygens_on_Si": 0.63, "share_of_its_oxygens_on_Hf": 0.41}, "Nb": {"effective_coordination_number": 4.49, "oxygen_bond_angstrom": 1.902, "share_of_its_oxygens_on_Si": 0.4, "share_of_its_oxygens_on_Hf": 0.4}}, "Si_O_Si_bridges": 38, "oxygens_on_one_Si": 20, "O_O_bonds": 0}, "structure_from_the_learned_potentials": {"cell_angstrom": [10.5, 10.5, 29.0], "elements": "O O Si O Si O Si O O O O Si O Si O O Si O O O O O O Si O O O O Si O O O Si Si Si O O Si O O Si O Si O O Si Si O O Si O Si Si O Si Si O O O O O O O O O O O Si O O Si Si Hf O O Hf O Hf Hf O O O O O O Hf O Hf O O O O O Hf Hf O Hf Hf O O Hf Hf O O Hf Hf Hf O O Hf O Hf O O O O O O Hf Hf O O O Hf O Hf O O O O O O O O O O O O Hf O O O Hf Hf O Lu Lu Lu O O O Lu O O Lu O O O O Lu O O Nb O O Nb", "tags": "1110001100010010101011111100111101111010010011000101000010111001101101012222221122122222112122221221112112112121112222121212112111211111211211211111111111111111111111", "positions_angstrom": [[6.238, 3.873, 17.782], [2.911, 5.158, 9.836], [1.572, 5.586, 10.546], [10.055, 2.446, 8.904], [4.059, 4.326, 5.954], [10.076, 6.903, 7.745], [4.157, 8.041, 16.095], [0.083, 3.342, 15.216], [9.13, 8.247, 5.867], [6.52, 6.773, 7.708], [8.006, 0.011, 5.799], [4.426, 9.22, 10.656], [5.602, 4.932, 5.888], [1.937, 6.441, 5.646], [1.12, 7.024, 9.698], [5.473, 0.71, 6.536], [8.24, 6.839, 10.865], [7.048, 4.171, 7.94], [7.099, 6.983, 12.027], [9.766, 10.467, 7.652], [8.856, 0.4, 10.091], [5.396, 8.277, 9.67], [4.246, 0.272, 10.058], [3.391, 1.492, 9.412], [5.379, 5.118, 9.521], [8.748, 8.566, 14.649], [3.003, 5.303, 5.108], [2.064, 6.485, 7.271], [9.049, 0.872, 11.628], [8.259, 3.278, 16.384], [4.226, 2.873, 9.482], [5.259, 9.148, 12.095], [3.913, 1.186, 6.38], [9.74, 9.59, 13.905], [6.852, 4.419, 9.557], [7.773, 1.534, 12.342], [1.801, 6.219, 12.005], [9.46, 9.825, 6.162], [9.597, 6.931, 11.711], [7.665, 1.368, 7.993], [1.809, 9.397, 5.903], [8.088, 7.95, 9.706], [6.841, 5.403, 6.885], [6.835, 9.361, 7.912], [9.889, 0.557, 14.535], [0.51, 2.649, 10.246], [6.793, 7.977, 8.767], [0.389, 10.054, 5.378], [3.007, 0.001, 5.671], [6.928, 2.95, 12.215], [3.948, 2.685, 5.661], [4.023, 4.404, 9.005], [1.074, 7.456, 8.106], [0.328, 6.162, 5.341], [9.141, 1.09, 8.668], [9.542, 6.713, 6.219], [7.716, 4.136, 12.949], [3.537, 4.511, 7.434], [6.878, 3.172, 10.571], [2.896, 6.462, 18.302], [0.622, 4.265, 10.479], [3.166, 1.264, 7.826], [1.465, 8.93, 7.466], [3.422, 1.221, 14.039], [2.903, 8.775, 10.961], [2.218, 7.992, 5.141], [1.2, 0.665, 16.361], [0.07, 4.942, 15.474], [8.254, 5.712, 6.105], [1.924, 1.85, 10.062], [6.946, 0.243, 7.042], [4.311, 2.577, 14.0], [10.001, 8.772, 23.455], [2.997, 2.275, 21.886], [8.246, 4.679, 23.882], [8.249, 0.864, 22.367], [9.995, 2.277, 21.883], [4.748, 0.864, 22.37], [4.612, 5.221, 18.27], [8.196, 1.164, 20.199], [2.997, 7.522, 21.87], [1.249, 9.916, 23.887], [8.203, 8.937, 20.046], [8.252, 9.921, 23.888], [9.999, 4.995, 22.067], [6.499, 8.773, 23.459], [6.497, 10.249, 22.078], [1.25, 6.11, 22.35], [6.284, 1.317, 18.265], [8.207, 3.679, 19.561], [4.745, 9.92, 23.892], [1.24, 6.36, 20.244], [10.004, 7.523, 21.867], [2.999, 3.528, 23.468], [6.498, 3.531, 23.463], [8.246, 2.235, 23.839], [3.027, 2.54, 19.749], [9.997, 3.529, 23.465], [10.0, 10.249, 22.071], [1.378, 5.379, 16.323], [4.782, 10.356, 18.588], [8.462, 4.929, 17.862], [4.75, 2.233, 23.843], [7.152, 6.539, 17.962], [6.663, 7.64, 19.693], [1.249, 0.864, 22.365], [10.044, 2.599, 19.751], [1.296, 3.687, 19.965], [1.249, 7.474, 23.826], [9.957, 7.722, 19.717], [1.249, 4.673, 23.883], [1.291, 5.125, 18.437], [2.864, 7.935, 15.13], [4.825, 1.134, 20.282], [6.499, 4.996, 22.062], [8.252, 7.48, 23.821], [6.494, 2.275, 21.883], [3.0, 4.993, 22.069], [2.963, 7.67, 19.839], [8.249, 6.113, 22.348], [5.404, 8.651, 15.125], [4.75, 4.677, 23.884], [8.242, 6.427, 20.274], [2.998, 8.771, 23.458], [1.386, 8.812, 19.64], [8.254, 10.371, 18.567], [1.244, 2.23, 23.84], [4.916, 6.33, 20.001], [6.841, 6.632, 14.534], [3.073, 3.931, 18.136], [6.501, 7.526, 21.869], [9.997, 6.27, 18.344], [3.138, 1.022, 18.402], [3.496, 3.949, 14.177], [1.17, 1.194, 20.193], [0.282, 5.645, 14.024], [4.752, 7.48, 23.821], [10.252, 3.772, 17.984], [6.445, 2.659, 19.857], [2.999, 10.248, 22.074], [5.397, 2.353, 15.327], [4.77, 3.714, 19.943], [4.749, 6.112, 22.348], [9.953, 1.734, 16.103], [4.829, 6.7, 16.725], [2.504, 5.801, 14.152], [2.278, 10.202, 14.86], [7.26, 7.858, 16.162], [10.282, 1.956, 11.534], [4.322, 6.643, 13.164], [5.416, 2.673, 12.774], [1.165, 10.492, 18.379], [6.585, 9.179, 18.025], [4.664, 8.859, 19.848], [8.612, 5.906, 13.578], [9.852, 1.256, 18.208], [7.99, 5.441, 10.086], [3.747, 9.26, 17.138], [9.39, 9.92, 12.31], [1.033, 8.191, 11.691], [0.804, 9.049, 13.675], [9.098, 5.582, 15.918], [5.722, 7.677, 13.286], [9.784, 9.147, 18.133], [7.939, 0.761, 16.48], [6.739, 2.285, 16.579]]}, "structure_after_r2SCAN": {"cell_angstrom": [10.5, 10.5, 29.0], "elements": "O O Si O Si O Si O O O O Si O Si O O Si O O O O O O Si O O O O Si O O O Si Si Si O O Si O O Si O Si O O Si Si O O Si O Si Si O Si Si O O O O O O O O O O O Si O O Si Si Hf O O Hf O Hf Hf O O O O O O Hf O Hf O O O O O Hf Hf O Hf Hf O O Hf Hf O O Hf Hf Hf O O Hf O Hf O O O O O O Hf Hf O O O Hf O Hf O O O O O O O O O O O O Hf O O O Hf Hf O Lu Lu Lu O O O Lu O O Lu O O O O Lu O O Nb O O Nb", "tags": "1110001100010010101011111100111101111010010011000101000010111001101101012222221122122222112122221221112112112121112222121212112111211111211211211111111111111111111111", "positions_angstrom": [[6.537, 3.994, 17.742], [2.96, 5.192, 9.811], [1.628, 5.613, 10.528], [10.055, 2.446, 8.904], [4.059, 4.326, 5.954], [10.076, 6.903, 7.745], [4.45, 8.046, 16.022], [0.374, 3.39, 15.237], [9.13, 8.247, 5.867], [6.52, 6.773, 7.708], [8.006, 0.011, 5.799], [4.485, 9.229, 10.666], [5.602, 4.932, 5.888], [1.937, 6.441, 5.646], [1.161, 7.052, 9.697], [5.473, 0.71, 6.536], [8.351, 6.795, 10.784], [7.048, 4.171, 7.94], [7.221, 6.916, 11.951], [9.766, 10.467, 7.652], [8.916, 0.361, 10.077], [5.409, 8.268, 9.668], [4.271, 0.272, 10.058], [3.418, 1.493, 9.405], [5.432, 5.086, 9.567], [9.017, 8.677, 14.66], [3.003, 5.303, 5.108], [2.064, 6.485, 7.271], [9.166, 0.823, 11.603], [8.559, 3.327, 16.383], [4.257, 2.87, 9.475], [5.366, 9.133, 12.075], [3.913, 1.186, 6.38], [9.961, 9.709, 13.886], [6.908, 4.39, 9.552], [7.849, 1.413, 12.306], [1.92, 6.244, 11.976], [9.46, 9.825, 6.162], [9.709, 6.881, 11.636], [7.665, 1.368, 7.993], [1.809, 9.397, 5.903], [8.123, 7.928, 9.663], [6.841, 5.403, 6.885], [6.835, 9.361, 7.912], [9.871, 0.745, 14.344], [0.543, 2.666, 10.218], [6.793, 7.977, 8.767], [0.389, 10.054, 5.378], [3.007, 0.001, 5.671], [7.072, 2.862, 12.163], [3.948, 2.685, 5.661], [4.066, 4.403, 9.002], [1.074, 7.456, 8.106], [0.328, 6.162, 5.341], [9.141, 1.09, 8.668], [9.542, 6.713, 6.219], [7.894, 4.018, 12.915], [3.537, 4.511, 7.434], [7.008, 3.12, 10.532], [3.2, 6.558, 18.227], [0.683, 4.282, 10.457], [3.166, 1.264, 7.826], [1.465, 8.93, 7.466], [3.709, 1.2, 14.075], [2.971, 8.79, 11.011], [2.218, 7.992, 5.141], [1.326, 0.569, 16.188], [0.302, 4.994, 15.445], [8.254, 5.712, 6.105], [1.948, 1.853, 10.045], [6.946, 0.243, 7.042], [4.536, 2.582, 13.985], [10.298, 8.89, 23.381], [3.294, 2.392, 21.812], [8.543, 4.796, 23.808], [8.546, 0.982, 22.293], [10.292, 2.395, 21.81], [5.045, 0.982, 22.296], [4.897, 5.297, 18.252], [8.489, 1.27, 20.127], [3.294, 7.64, 21.796], [1.546, 10.034, 23.813], [8.471, 9.048, 19.985], [8.549, 10.039, 23.814], [10.296, 5.113, 21.993], [6.796, 8.891, 23.385], [6.794, 10.367, 22.004], [1.547, 6.228, 22.276], [6.542, 1.438, 18.206], [8.488, 3.779, 19.543], [5.042, 10.038, 23.819], [1.535, 6.469, 20.176], [10.301, 7.641, 21.793], [3.296, 3.646, 23.394], [6.795, 3.649, 23.389], [8.543, 2.353, 23.765], [3.303, 2.624, 19.665], [10.294, 3.647, 23.392], [10.297, 10.367, 21.997], [1.618, 5.46, 16.263], [5.043, 10.466, 18.466], [8.748, 5.05, 17.862], [5.047, 2.351, 23.769], [7.481, 6.68, 17.916], [6.948, 7.757, 19.61], [1.546, 0.981, 22.292], [10.336, 2.708, 19.683], [1.598, 3.79, 19.912], [1.546, 7.592, 23.752], [10.245, 7.84, 19.642], [1.546, 4.79, 23.809], [1.582, 5.233, 18.376], [3.154, 7.815, 15.086], [5.089, 1.228, 20.19], [6.796, 5.114, 21.988], [8.548, 7.598, 23.747], [6.791, 2.393, 21.809], [3.297, 5.111, 21.995], [3.237, 7.768, 19.768], [8.546, 6.231, 22.274], [5.643, 8.66, 15.005], [5.047, 4.795, 23.81], [8.54, 6.533, 20.198], [3.295, 8.889, 23.384], [1.678, 8.919, 19.538], [8.529, 10.48, 18.508], [1.541, 2.348, 23.766], [5.206, 6.444, 19.957], [7.105, 6.669, 14.463], [3.358, 4.018, 18.073], [6.798, 7.644, 21.795], [10.305, 6.411, 18.272], [3.392, 1.122, 18.272], [3.675, 3.924, 14.142], [1.464, 1.295, 20.112], [0.462, 5.645, 13.971], [5.049, 7.597, 23.747], [10.519, 3.924, 17.992], [6.725, 2.77, 19.792], [3.296, 10.365, 22.0], [5.657, 2.471, 15.279], [5.045, 3.82, 19.892], [5.046, 6.23, 22.274], [10.163, 1.757, 15.985], [5.192, 6.797, 16.729], [2.712, 5.776, 14.062], [2.666, 10.12, 14.895], [7.529, 7.922, 16.073], [10.327, 1.974, 11.511], [4.549, 6.547, 13.082], [5.556, 2.657, 12.706], [1.423, 10.591, 18.278], [6.847, 9.298, 17.962], [4.901, 8.974, 19.712], [8.79, 5.799, 13.492], [10.133, 1.379, 18.114], [8.09, 5.394, 10.026], [4.018, 9.38, 16.928], [9.641, 9.873, 12.242], [1.102, 8.233, 11.728], [1.036, 9.206, 13.722], [9.334, 5.62, 15.896], [5.9, 7.642, 13.198], [10.054, 9.263, 18.087], [8.155, 0.824, 16.444], [7.01, 2.387, 16.524]]}, "run_times": ["melt and quench of 2 cells with the learned potential PET-MAD, 64 runs (166 atoms): 3,004 to 6,030 s each on 4 vCPUs (AMD EPYC).", "r²SCAN relaxation, 127 runs (166 atoms): 113 to 1,209 s each on 16 vCPUs (AMD EPYC, Intel Xeon).", "HSE06 single point, 4 runs (166 atoms): 428 to 587 s each on 16 vCPUs (AMD EPYC)."]}